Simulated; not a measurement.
{"kind": "the pinning of a ferroelectric domain wall by a point defect", "material": "AlN", "phase": "wurtzite (P6₃mc), whose non-polar parent has flat hexagonal layers. That phase is assumed, and needn't be the stable one, nor switch in practice", "condition": "a bulk crystal strained across its polar axis, by −2% in both directions, with c relaxed, as in a film", "wall": "180° wall on (10-10), the zigzag inversion boundary IDB*", "defect": "Hf in place of Al, with a charge of +1", "site": "at (0.333, 0.667, 0) of the non-polar parent's cell", "method": "Plane-wave PAW DFT at 0 K, with no applied field and no zero-point energy, in our DFT code, whose builds are named with the runs below. The main method is r²SCAN+rVV10, on whose forces the structures were relaxed. The periodic cell has 216 sites and two walls, and is 24 Å long. Its vectors are held at the clean cell's, midway through a step. The defect repeats every 9.1 Å along the wall, one to 92 Å², and every energy is for that area. A uniform background balances its charge, with no correction. Its images make a charged sheet, whose field can attract a wall that is more polarisable than a domain. One wall was put at 4 places, 2.6 Å apart. At each, the defect began on its own site, wherever the switching had carried that, and its diffusion wasn't searched. Deep in a domain the defect lies 7.0 Å or more from either wall. Each time DFT relaxed it, the learned potential PET-MAD then relaxed 11 shaken copies, and DFT tried the lowest other forms that it found, and those from the wall's other places, if any. A wall's stated distance leaves out any slide or lean of under a fifth of a step. At its lowest place, the host's moves and any empty site count from a clean cell whose wall lies only about there, which can shift them by 0.1 Å or more. A climbing elastic band joins each place to the next. It began on the clean wall's path, and on another too where PET-MAD found a lower one from other orders of the moving rows. The wall was held flat, so that all the rows of atoms in one plane reverse together, and PET-MAD proposed the band's steps. A wall that moves row by row meets lower barriers. The values in r²SCAN, PBEsol, LDA and HSE06 are single points on the main method's structures, stretched to each one's own lattice, which tend to agree better than separate relaxations would. Our DFT code's energies are on a shifted 2×2×1 k-mesh, at a cutoff of 540 eV (510 in HSE06). Its search for lower electronic states was on for each of those points, which were closed shells, without spin.", "numerical_checks": "For 55 cases in AlN, GaN and ZnO, a cell of 1.5 or 2 times the area, with longer columns, changed 54 bindings by 0.012 eV on average (7% of their mean size, and 0.15 eV at most, though some under 0.04 eV rose by half or more), and one by 0.22 eV, or 46% (GaN's N vacancy with a charge of +3, which took another form in the wider cell). But the barrier through the defect, less the clean wall's, fell in 46 of the 47 that have one, on average by about 100% of its mean size, and in nine enough to change its sign. For three defects in PbTiO₃, at 2.25 times the area, those two changes were 27% and 87%. For six at HfO₂'s Pbca wall, at twice the area, they were 7% and 104%, and for a charged vacancy the second changed sign. At another of HfO₂'s (010) walls three bindings fell by 8 to 38%, most for a charged vacancy that had held the wall partway through a step. So barriers, and such bindings, hold only for the cell that is named. Other walls of fluorites, and the niobates, hadn't been compared so. In 16 cases VASP's bindings on the same structures differed by 4% on average. Three times as many shaken copies changed none of 15 defects in AlN, HfO₂ and PbTiO₃ by over 1 meV, but shakes can miss a lower form altogether. Only fluorites can have had such starts, and the method says if they did. ", "series": ["The 180° wall on (10-10), the zigzag inversion boundary IDB*, in AlN, a bulk crystal strained across its polar axis, by −2% in both directions, with c relaxed, as in a film, with a defect at (0.333, 0.667, 0) of the non-polar parent's cell, in a supercell of 216 sites, changing the defect", "The 180° wall on (10-10), the zigzag inversion boundary IDB*, in AlN, with Hf in place of Al, with a charge of +1, at (0.333, 0.667, 0) of the non-polar parent's cell, changing the biaxial strain"], "lab_check": "No measured barrier or binding energy was found, nor any directly measured wall energy, so those are unchecked. The main method met five of six marks on walls' structure and gap, which were set beforehand. At GaN's (10-10) wall one domain's Ga layers lie 7.5 pm along c from the other's N layers, against a measured 8 ± 1 (7% less), and the wall expands by 4.7 pm, against 0 ± 4, which is the miss (1.7% of the planes' spacing; Labat et al., doi:10.1021/acsnano.5b03857). That plane is lower than (11-20), as is seen. The gap there is unchanged within 0.4%, where luminescence suggests a fall of 0.55% (arXiv:1607.04036). That met its mark only barely, so small changes of a gap shouldn't be trusted. In GaN with 31% Sc, the steps between facing columns are 2% larger for the metals, and 15% smaller for N, than those imaged in a film that its authors modelled at that share (arXiv:2312.08645).", "frame": "The wall lies in the xy plane, with the domain A above it and B below, and a step moves it upwards, so that B grows. From the non-polar parent, A's cations are shifted against its anions towards +x, and B's towards −x, and at a 90° wall both towards +z as well. A row is a line of atoms along x.", "meanings": "The binding energy is how far the lowest of the wall's places lies below the defect deep in the domain that it prefers. It's about zero or negative for a defect that repels the wall. The highest climb is the largest rise from any place to a later one as the wall passes, where steps beyond those calculated are taken to have the clean barrier.", "binding_energy_eV": {"r²SCAN+rVV10": 0.013, "r²SCAN": 0.013, "PBEsol": 0.023, "LDA": 0.02, "HSE06": 0.02}, "energy_deep_in_B_less_that_deep_in_A_eV": {"r²SCAN+rVV10": 0.0, "r²SCAN": 0.0, "PBEsol": 0.0, "LDA": 0.0, "HSE06": 0.0}, "clean_wall's_barrier_eV": {"r²SCAN+rVV10": 3.814, "r²SCAN": 3.798, "PBEsol": 3.561, "LDA": 3.702, "HSE06": 3.769}, "barrier_of_the_step_through_the_defect_upwards_and_downwards_eV": {"r²SCAN+rVV10": [3.503, 3.635], "r²SCAN": [3.479, 3.617], "PBEsol": [3.247, 3.368], "LDA": [3.376, 3.498], "HSE06": [3.446, 3.573]}, "highest_climb_to_pass_the_defect_upwards_and_downwards_eV": {"r²SCAN+rVV10": [3.883, 3.885], "r²SCAN": [3.866, 3.867], "PBEsol": [3.638, 3.625], "LDA": [3.773, 3.764], "HSE06": [3.838, 3.831]}, "agreement": "The methods agree on the sign of the defect's binding energy to the wall, and span 43% of the largest value. The methods agree on the sign of the barrier of the step through the defect, as the mean of its two directions, less the clean wall's, and span 8% of the largest value. The methods agree on the sign of the highest climb to pass the defect, in the harder direction, less the clean wall's barrier, and span 9% of the largest value.", "as_the_wall_passes": {"states": ["defect deep in A", "wall 3.5 Å below the defect", "top of band 1", "wall 0.9 Å below the defect", "top of band 2", "wall 1.8 Å above the defect", "top of band 3", "wall 4.4 Å above the defect", "defect deep in B"], "energies_eV": {"r²SCAN+rVV10": [0.0, 0.026, 3.784, 0.122, 3.625, -0.01, 3.873, -0.013, 0.0], "r²SCAN": [0.0, 0.025, 3.767, 0.126, 3.605, -0.012, 3.855, -0.013, 0.0], "PBEsol": [0.0, 0.026, 3.531, 0.098, 3.345, -0.023, 3.614, -0.011, 0.0], "LDA": [0.0, 0.026, 3.668, 0.102, 3.478, -0.02, 3.753, -0.011, 0.0], "HSE06": [0.0, 0.027, 3.723, 0.107, 3.553, -0.02, 3.819, -0.012, 0.0]}}, "in_r²SCAN+rVV10": {"clean_wall_energy_mJ_per_m2": 281, "single_domain": {"lattice_Å": {"a": 3.042, "c": 5.026}, "tensile_stress_GPa": {"a": -10.6, "c": 0.0}, "change_of_polarisation_as_the_wall_passes_by_Berry_phases_µC_per_cm2": 289.3}, "deep_in_A": {"Hf in place of Al": {"distances_to_the_nearest_counter_ions_Å": [2.0, 2.0, 2.0, 2.03, 3.06], "Bader_charge": 2.32}, "furthest_move_of_a_host_atom": "N, by 0.15 Å"}, "deep_in_B": {"Hf in place of Al": {"distances_to_the_nearest_counter_ions_Å": [2.0, 2.0, 2.0, 2.03, 3.06], "Bader_charge": 2.32}, "furthest_move_of_a_host_atom": "N, by 0.14 Å"}, "at_the_lowest_of_the_wall's_places": {"Hf in place of Al": {"distances_to_the_nearest_counter_ions_Å": [2.0, 2.0, 2.0, 2.04, 3.06], "Bader_charge": 2.32}, "furthest_move_of_a_host_atom": "N, by 0.14 Å"}}, "from_the_last_filled_level_to_the_first_empty_one_on_the_k-mesh_deep_in_A_deep_in_B_and_at_the_lowest_place_eV": {"about": "The charged sheet bends the bands across this cell, which can narrow these by 1 eV or more, and in a squat cell its images can widen them. So they're neither the crystal's gap nor a lone defect's level.", "r²SCAN+rVV10": [4.82, 4.81, 4.81], "HSE06": [5.63, 5.63, 5.63], "with_the_walls_and_no_defect": {"r²SCAN+rVV10": 5.82, "HSE06": 6.58}}, "structure_in_r²SCAN+rVV10": {"about": "The atoms within 3.9 Å of the defect at the lowest of the wall's places, in Å from it.", "atoms": ["Hf 0.000 0.000 0.000", "N 0.654 1.629 0.951", "N 0.655 -1.629 0.952", "N 0.651 0.001 -1.894", "N -2.036 0.001 -0.002", "N 3.058 0.000 -0.002", "Al -0.024 -3.087 0.002", "Al -0.025 3.088 0.002", "Al -0.024 -1.551 -2.703", "Al -0.024 1.553 -2.703", "Al 2.547 1.556 0.899", "Al 2.548 -1.555 0.900", "Al 2.547 0.001 -1.808", "Al -0.024 -1.550 2.713", "Al -0.025 1.550 2.713", "Al -2.594 -1.550 0.893", "Al -2.594 1.551 0.893", "Al -2.591 0.001 -1.801", "N 0.597 0.000 3.482", "N 0.597 -3.034 -1.753", "N 0.597 3.035 -1.753", "N -1.897 -1.521 2.624", "N -1.897 1.522 2.624", "N -1.913 -3.035 0.000", "N -1.913 3.036 0.000", "N -1.911 -1.515 -2.637", "N -1.911 1.516 -2.637"]}, "run_times": ["r²SCAN+rVV10 relaxation of the unit cell in our DFT code, with starts or steps proposed by the learned potential PET-MAD, and its Berry phases, 2 runs (4 atoms): 26 to 32 s each on 8 vCPUs (AMD EPYC).", "r²SCAN+rVV10 relaxations and elastic bands of a clean wall in our DFT code, with starts or steps proposed by the learned potential PET-MAD (36 atoms): 352 s on 8 vCPUs (AMD EPYC).", "r²SCAN+rVV10 single points in our DFT code, with a search for lower electronic states (36 atoms): 25 s on 8 vCPUs (AMD EPYC).", "r²SCAN+rVV10 relaxations and elastic bands of the clean wall in the defect's cell, in our DFT code, with starts or steps proposed by the learned potential PET-MAD (216 atoms): 1,679 s on 16 vCPUs (AMD EPYC).", "r²SCAN+rVV10 relaxations of the defect with the wall at one place, in our DFT code, with starts or steps proposed by the learned potential PET-MAD, 6 runs (216 atoms): 104 to 155 s each on 16 vCPUs (AMD EPYC).", "r²SCAN+rVV10 relaxations in our DFT code, where the defect's forms at the wall's places differed, from each other's: 7 s on 16 vCPUs (Intel Xeon).", "r²SCAN+rVV10 elastic bands of one step of the wall, in our DFT code, with starts or steps proposed by the learned potential PET-MAD, 3 runs (216 atoms): 1,112 to 1,865 s each on 16 vCPUs (AMD EPYC).", "r²SCAN+rVV10 single points in our DFT code, with a search for lower electronic states, 2 runs (216 atoms): 135 to 616 s each on 16 vCPUs (AMD EPYC).", "r²SCAN relaxation of the unit cell in our DFT code, with starts or steps proposed by the learned potential PET-MAD, and its Berry phases, 2 runs (4 atoms): 22 to 27 s each on 8 vCPUs (AMD EPYC).", "r²SCAN single points in our DFT code, with a search for lower electronic states, 2 runs (216 atoms): 126 to 1,270 s each on 16 vCPUs (AMD EPYC, Intel Xeon).", "PBEsol relaxation of the unit cell in our DFT code, with starts or steps proposed by the learned potential PET-MAD, and its Berry phases, 2 runs (4 atoms): 20 to 27 s each on 8 vCPUs (AMD EPYC).", "PBEsol single points in our DFT code, with a search for lower electronic states, 2 runs (216 atoms): 75 to 154 s each on 16 vCPUs (AMD EPYC).", "LDA relaxation of the unit cell in our DFT code, with starts or steps proposed by the learned potential PET-MAD, and its Berry phases, 2 runs (4 atoms): 17 to 25 s each on 8 vCPUs (AMD EPYC).", "LDA single points in our DFT code, with a search for lower electronic states, 2 runs (216 atoms): 83 to 129 s each on 16 vCPUs (AMD EPYC).", "HSE06 relaxation of the unit cell in our DFT code, with starts or steps proposed by the learned potential PET-MAD, 2 runs (4 atoms): 19 to 24 s each on 8 vCPUs (AMD EPYC).", "HSE06 single points in our DFT code, with a search for lower electronic states, 2 runs (216 atoms): 1,929 to 6,190 s each on 16 vCPUs (AMD EPYC, Intel Xeon)."]}